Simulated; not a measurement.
{"formula": "SrLa3Ni8", "space_group": "R3m", "property": "electric field gradients and quadrupole couplings", "method": {"name": "r²SCAN", "program": "our DFT code", "known_error": "In our tests on 74 crystals, 83 quadrupole couplings of various elements lay typically 10% from the measured ones, and within 25% four times in five, though small ones can be far off."}, "notes": ["The gradients are for atoms at rest. Vzz is the tensor's principal value of largest size. A coupling is the size of eQVzz/h, for the isotope's tabulated quadrupole moment Q (Stone, IAEA, INDC(NDS)-0833, 2021). A site's number counts its element's sites in the structure's order.", "The gradient at Ni1, Ni2, Ni3 and Ni4 is less sure than the known error says. In our repeats of gradients over 0.3 × 10²¹ V/m² that passed our other checks, our DFT code's and VASP's sizes differed by over a quarter at 17 of 48 sites of Ni and 12 of 44 of Ir, against 4% of all others."], "caution": "Some of these results are doubtful; see the notes after them.", "values": {"sites": {"Sr": {"Vzz_1e21_V_per_m2": -0.38, "asymmetry": 0.0, "isotope": "87Sr", "quadrupole_coupling_size_MHz": 2.82, "highest_NQR_line_MHz": 0.47}, "La1": {"Vzz_1e21_V_per_m2": -0.88, "asymmetry": 0.0, "Vzz_axis": "along c (towards a neighbouring Sr)", "isotope": "139La", "quadrupole_coupling_size_MHz": 4.39, "highest_NQR_line_MHz": 0.941}, "La2": {"Vzz_1e21_V_per_m2": 0.78, "asymmetry": 0.0, "Vzz_axis": "along c (towards a neighbouring La)", "isotope": "139La", "quadrupole_coupling_size_MHz": 3.9, "highest_NQR_line_MHz": 0.836}, "La3": {"Vzz_1e21_V_per_m2": 0.86, "asymmetry": 0.0, "Vzz_axis": "along c (towards a neighbouring La)", "isotope": "139La", "quadrupole_coupling_size_MHz": 4.26, "highest_NQR_line_MHz": 0.913}, "Ni1": {"Vzz_1e21_V_per_m2": -2.8, "asymmetry": 0.0, "isotope": "61Ni", "quadrupole_coupling_size_MHz": 11.0, "highest_NQR_line_MHz": 5.49}, "Ni2": {"Vzz_1e21_V_per_m2": -3.42, "asymmetry": 0.0, "isotope": "61Ni", "quadrupole_coupling_size_MHz": 13.4, "highest_NQR_line_MHz": 6.7}, "Ni3": {"Vzz_1e21_V_per_m2": -3.24, "asymmetry": 0.41, "isotope": "61Ni", "quadrupole_coupling_size_MHz": 12.7, "highest_NQR_line_MHz": 6.53}, "Ni4": {"Vzz_1e21_V_per_m2": -3.03, "asymmetry": 0.4, "isotope": "61Ni", "quadrupole_coupling_size_MHz": 11.9, "highest_NQR_line_MHz": 6.1}}}, "structure": {"cell": {"a": 5.174, "c": 25.309}, "sites": [["Sr", "3a", 0, 0, 0], ["La", "3a", 0, 0, 0.1243], ["La", "3a", 0, 0, 0.5014], ["La", "3a", 0, 0, 0.6274], ["Ni", "3a", 0, 0, 0.3132], ["Ni", "3a", 0, 0, 0.8131], ["Ni", "9b", 0.166, 0.834, 0.3976], ["Ni", "9b", 0.1678, 0.8322, 0.8956]], "relaxed_in": "r²SCAN", "starting_structure": "a guess, made by putting other elements into a known structure and scaling its cell"}, "ground_state": {"method": "r²SCAN", "program": "our DFT code", "energy_above_hull_meV_per_atom": 76, "magnetic_order": "none"}, "notes_on_the_results": {"notes": ["At Sr, Ni1, Ni2, Ni3 and Ni4, a coarser mesh of k-points may change the gradient by up to a quarter, or by 0.04 × 10²¹ V/m² where it is small."]}, "run_times": {"this_property": ["Our DFT code, r²SCAN single point with electric field gradients (12 atoms, 864 k-points): 29 s on 16 vCPUs (AMD EPYC).", "Our DFT code, r²SCAN single point with electric field gradients (12 atoms, 500 k-points): 75 s on 4 vCPUs (Intel Xeon).", "Together these used 13 vCPU-minutes."]}}